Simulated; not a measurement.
{"formula": "Sc2Fe3Al", "space_group": "P6_3/mmc", "property": "altermagnetism and spin splitting", "method": {"name": "r²SCAN", "program": "dft", "known_error": "Its classing of a given order agreed with a second analysis for all 137 antiferromagnets in our tests, so it is as sure as the calculated order and structure."}, "notes": ["The remaining notes are on the crystal's structure and ground state.", "r²SCAN puts the magnetic metals Cr, Fe and Co too low in energy beside many of their compounds, so one that has been made can seem unstable, most of all where that element is among its competing phases.", "r²SCAN can give a metal moments that are too large, or that the real one lacks, and can choose the wrong order."], "values": {"is_altermagnet": false, "largest_spin_moment_within_a_sphere_μB": 2.42, "best_other_order_less_best_altermagnet_meV_per_magnetic_atom": -228}, "structure": {"cell": {"a": 5.09, "c": 8.172}, "sites": [["Sc", "4f", "1/3", "2/3", 0.0647], ["Fe", "6h", 0.8267, 0.6534, 0.25], ["Al", "2a", 0, 0, 0]], "relaxed_in": "r²SCAN", "starting_structure": "a calculated one from the Alexandria database"}, "ground_state": {"method": "r²SCAN", "program": "dft", "energy_above_hull_meV_per_atom": 10, "magnetic_order": "antiferromagnetic"}, "notes_on_the_results": {"notes": ["In the calculated order, spins are parallel out to 2.65 Å, and opposed in all of the Fe–Fe pairs at 4.36 Å and in none at 4.41 Å. The real crystal's pattern can be another.", "It isn't an altermagnet, since an inversion takes one spin's atoms to the other's, which makes the two spins' bands the same at every k-point. Of the orders that were searched, the best altermagnet lies 228 meV per Fe higher. That compares the best order of each sort on the structure and k-points of the search's rougher runs, and so leaves out what each gains by relaxing."]}}